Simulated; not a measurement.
{"formula": "Mg3Pd12Pt", "space_group": "P4/mmm", "property": "electric field gradients and quadrupole couplings", "method": {"name": "r²SCAN", "program": "our DFT code", "known_error": "These runs use's own PAW data, which differ from the ground state's."}, "notes": ["The gradients are for atoms at rest. Vzz is the tensor's principal value of largest size. A coupling is the size of eQVzz/h, for the isotope's tabulated quadrupole moment Q (Stone, IAEA, INDC(NDS)-0833, 2021). A site's number counts its element's sites in the structure's order.", "Spin–orbit coupling is left out, which can move the gradients at and beside Pt. In our tests it moved some heavy elements' by next to nothing, and Bi's in Bi₂Se₃ by over half.", "We haven't compared a gradient at Pt with measurement, so the known error doesn't cover it."], "caution": "Some of these results are doubtful; see the notes after them.", "values": {"sites": {"Mg1": {"Vzz_1e21_V_per_m2": 0.06, "asymmetry": 0.0, "isotope": "25Mg", "quadrupole_coupling_size_MHz": 0.283, "highest_NQR_line_MHz": 0.085}, "Mg2": {"Vzz_1e21_V_per_m2": 0.03}, "Pd1": {"Vzz_1e21_V_per_m2": -4.86, "asymmetry": 0.0, "isotope": "105Pd", "quadrupole_coupling_size_MHz": 77.5, "highest_NQR_line_MHz": 23.3}, "Pd2": {"Vzz_1e21_V_per_m2": -1.46, "asymmetry": 0.0, "isotope": "105Pd", "quadrupole_coupling_size_MHz": 23.3, "highest_NQR_line_MHz": 6.98}, "Pd3": {"Vzz_1e21_V_per_m2": -3.08, "asymmetry": 0.0, "isotope": "105Pd", "quadrupole_coupling_size_MHz": 49.1, "highest_NQR_line_MHz": 14.7}, "Pd4": {"Vzz_1e21_V_per_m2": -3.83, "asymmetry": 0.3, "isotope": "105Pd", "quadrupole_coupling_size_MHz": 61.1, "highest_NQR_line_MHz": 18.0}, "Pd5": {"Vzz_1e21_V_per_m2": -0.46, "asymmetry": 0.38, "isotope": "105Pd", "quadrupole_coupling_size_MHz": 7.27, "highest_NQR_line_MHz": 2.12}, "Pt": {"Vzz_1e21_V_per_m2": -6.58, "asymmetry": 0.0, "Vzz_axis": "along c"}}}, "structure": {"cell": {"a": 3.906, "c": 15.845}, "sites": [["Mg", "1a", 0, 0, 0], ["Mg", "2g", 0, 0, 0.2501], ["Pd", "1c", 0.5, 0.5, 0], ["Pd", "1d", 0.5, 0.5, 0.5], ["Pd", "2h", 0.5, 0.5, 0.2499], ["Pd", "4i", 0, 0.5, 0.1251], ["Pd", "4i", 0, 0.5, 0.3747], ["Pt", "1b", 0, 0, 0.5]], "relaxed_in": "r²SCAN", "starting_structure": "a calculated one from the Alexandria database"}, "ground_state": {"method": "r²SCAN", "program": "our DFT code", "energy_above_hull_meV_per_atom": 24, "magnetic_order": "none"}, "notes_on_the_results": {"notes": ["By Löwdin's projections in our DFT code, Pt's d orbitals hold 9.05 electrons, and dxy + dx²−y² − (dxz + dyz)/2 − dz² is −0.08, with z along the axis of Vzz. These counts move charge from anions to cations, so they compare only between sites with like neighbours, and to about 0.03 electron. A positive imbalance makes Vzz more positive, but uneven p orbitals, which aren't counted, often outweigh it.", "The gradient at Pd1, Pd2, Pd3, Pd4, Pd5 and Pt is what is left of large parts that cancel. In our repeats of gradients over 0.3 × 10²¹ V/m² that passed our other checks, our DFT code's and VASP's sizes differed by over a quarter at 3 of 36 sites of Pd.", "At Mg1, Mg2, Pd1, Pd2, Pd3, Pd4 and Pd5, a coarser mesh of k-points may change the gradient by up to a quarter, or by 0.04 × 10²¹ V/m² where it is small.", "At Mg2 the asymmetry comes out as 0.00, and 25Mg's coupling and highest NQR line as 0.144 and 0.043 MHz. Only Vzz is given as a value, and it shows only that the gradient is near zero, since in a metal so small a one may be mostly the k-mesh's noise."]}, "run_times": {"this_property": ["Our DFT code, r²SCAN single point with electric field gradients (16 atoms, 768 k-points): 2.5 min on 4 vCPUs (Intel Xeon).", "Our DFT code, r²SCAN single point with electric field gradients on a coarser k-mesh as a check (16 atoms, 392 k-points): 86 s on 4 vCPUs (Intel Xeon).", "Our DFT code, r²SCAN single point (16 atoms, 1,152 k-points): 24 s on 16 vCPUs (AMD EPYC).", "Together these used 22 vCPU-minutes."]}}